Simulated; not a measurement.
{"formula": "La2AuIn7", "space_group": "P4mm", "property": "relaxed structure and formation energy", "method": {"name": "r²SCAN", "program": "our DFT code", "known_error": "On alloys and other crystals with few anions or none in our tests, it missed measured formation enthalpies by 0.05 eV per atom and volumes by 1.5% on average. Its competing phases and elements may have used any of our builds. Put on one zero, their energies agreed within 0.13 meV per atom in nine of ten, but about one magnetic run in fifty ended in another state."}, "notes": ["A learned potential took the relaxation's first steps, and DFT finished it. No distortion of lower symmetry was looked for, except any that an order of spins or orbitals brings, so the crystal may be unstable against one.", "The values with spin–orbit coupling rest on a further run, with no atom moved. All the others leave it out. In our tests on six compounds, our DFT code and VASP differed by 0.01 eV per atom on average in the coupling's effect on the formation energy.", "The hull is built from a list of measured and predicted phases of these elements, in the same method. Most of those were relaxed by a learned potential and then loosely by DFT, which in a few left the potential's cell as it was.", "In our tests the cohesive energies of 22 transition metals missed by 0.4 eV per atom on average, and a compound carries its elements' errors in proportion.", "The states at the Fermi level are averaged over about 0.1 eV.", "A label such as La1 counts that element's sites, in the structure's order.", "The formation energy is relative to double hcp La, fcc Au and tetragonal In.", "Our list of phases has no other structure of this formula, so none was compared."], "structure": {"cell": {"a": 4.737, "c": 11.881}, "sites": [["La", "1a", 0, 0, 0], ["La", "1b", 0.5, 0.5, 0.49], ["Au", "1a", 0, 0, 0.374], ["In", "1a", 0, 0, 0.5945], ["In", "1b", 0.5, 0.5, 0.109], ["In", "1b", 0.5, 0.5, 0.8804], ["In", "2c", 0.5, 0, 0.2547], ["In", "2c", 0.5, 0, 0.7394]], "relaxed_in": "r²SCAN", "before_relaxation": {"source": "a guess, made by putting other elements into another crystal's structure, and relaxing or resizing it with learned potentials", "space_group": "P4mm", "cell": {"a": 4.65, "c": 11.991}, "sites": [["La", "1a", 0, 0, 0], ["La", "1b", 0.5, 0.5, 0.4926], ["Au", "1a", 0, 0, 0.3802], ["In", "1a", 0, 0, 0.5983], ["In", "1b", 0.5, 0.5, 0.1094], ["In", "1b", 0.5, 0.5, 0.8862], ["In", "2c", 0.5, 0, 0.2562], ["In", "2c", 0.5, 0, 0.7435]]}}, "values": {"formation_energy_eV_per_atom": -0.498, "energy_above_hull_meV_per_atom": 63, "cohesive_energy_eV_per_atom": 3.31, "band_gap_eV": 0.0, "states_at_fermi_level_per_eV_per_atom": 0.28, "unenhanced_sommerfeld_coefficient_mJ_per_K2_per_mol_of_atoms": 0.66, "density_g_per_cm3": 7.96, "volume_Å3_per_atom": 26.66, "magnetic_order": "none", "formation_energy_with_spin_orbit_eV_per_atom": -0.509, "band_gap_with_spin_orbit_eV": 0.0, "states_at_fermi_level_with_spin_orbit_per_eV_per_atom": 0.27, "dimensions_of_bonding": 3, "is_polar": true, "nearest_neighbours_Å": {"Au–In": 2.62, "In–In": 2.72, "La–In": 3.57}, "neighbours": {"La1": "16 In at 3.59 to 3.90 Å", "La2": "12 In (4 at 3.57, 4 at 3.66 and 4 at 3.79 Å) and 4 Au at 3.62 Å", "Au": "5 In (1 at 2.62 and 4 at 2.76 Å) and 4 La at 3.62 Å", "In1": "1 Au at 2.62 Å, 4 In at 2.93 Å and 4 La at 3.57 Å", "In2": "5 In (1 at 2.72 and 4 at 2.93 Å) and 4 La at 3.59 Å", "In3": "5 In (1 at 2.72 and 4 at 2.90 Å) and 4 La at 3.64 Å", "In4": "2 Au at 2.76 Å, 6 In (2 at 2.93 and 4 at 3.35 Å) and 4 La (2 at 3.66 and 2 at 3.84 Å) [distorted cuboctahedron]", "In5": "8 In (2 at 2.90, 2 at 2.93 and 4 at 3.35 Å) and 4 La (2 at 3.79 and 2 at 3.90 Å) [distorted cuboctahedron]"}, "lowest_mixture_of_other_formulas": [{"formula": "LaIn3", "space_group": "P6_3/mmc", "share_of_atoms": 0.667, "formation_energy_eV_per_atom": -0.598, "structure_is_by_analogy": true}, {"formula": "LaAu2In4", "space_group": "Pnma", "share_of_atoms": 0.233, "formation_energy_eV_per_atom": -0.563, "structure_is_from": "the Materials Project"}, {"formula": "AuIn2", "space_group": "Fm-3m", "share_of_atoms": 0.1, "formation_energy_eV_per_atom": -0.312, "structure_is_from": "the Materials Project"}], "energy_above_that_mixture_meV_per_atom": 63}, "notes_on_the_results": {"notes": ["The relaxed crystal is itself among the listed phases, one built by analogy with a form of La₂AuGa₇.", "No lower state came from starting with parallel or opposed spins.", "It has no gap, as the valence and conduction bands overlap, by at least 0.54 eV.", "With spin–orbit coupling it has no gap, as the valence and conduction bands overlap by at least 0.42 eV. Without it there is none, as they overlap by at least 0.54 eV. The two overlaps come from different k-points, so a change in them needn't all be the coupling's."]}, "run_times": {"relaxation_and_ground_state": ["The learned potential PET-MAD, first guess at the structure, which DFT may not use (10 atoms): 11 s on 4 vCPUs (AMD EPYC).", "Our DFT code, r²SCAN single point, 7 runs (10 atoms): from 15 s (128 k-points, light settings) to 37 s (384 k-points) on 4 vCPUs (AMD EPYC), summing to 2.7 min.", "Our DFT code, r²SCAN single point, 4 runs (20 atoms, 64 k-points, spin-polarised, light settings): 16 to 30 s each on 16 vCPUs (AMD EPYC), summing to 96 s.", "Our DFT code, r²SCAN relaxation (10 atoms, 144 k-points, 6 steps): 13 s on 16 vCPUs (AMD EPYC).", "Our DFT code, r²SCAN single point with band energies, 2 runs (10 atoms, 196 k-points): 12 s (bands at 104 k-points) and 21 s (bands at 270 k-points) on 16 vCPUs (AMD EPYC).", "Our DFT code, r²SCAN single point with band energies, 2 runs (10 atoms, 196 k-points): 22 s (bands at 6 k-points) and 23 s (bands at 27 k-points) on 4 vCPUs (AMD EPYC).", "Our DFT code, r²SCAN single point with density of states (10 atoms, 72 k-points, 576-point k-mesh for the density of states): 27 s on 4 vCPUs (AMD EPYC).", "Our DFT code, r²SCAN+SOC single point with density of states (10 atoms, 72 k-points, 576-point k-mesh for the density of states): 37 s on 16 vCPUs (AMD EPYC).", "Our DFT code, r²SCAN+SOC single point with band energies (10 atoms, 72 k-points, bands at 11 k-points): 19 s on 16 vCPUs (AMD EPYC).", "Together these used 69 vCPU-minutes."]}}